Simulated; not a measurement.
{"formula": "Rb3K2AgBr6", "space_group": "C2/m", "property": "spin–orbit splittings at the band edges", "method": {"name": "r²SCAN with spin–orbit coupling", "program": "dft", "known_error": "In our tests on 11 semiconductors with no atom heavier than tellurium, r²SCAN's split-off energies were typically 5% under the measured ones (in Carrier and Wei, arXiv:cond-mat/0403409), while its gaps are usually too narrow, and its spin splittings have had only one test against measurement (Sakano et al., arXiv:1205.3005)."}, "notes": ["The bands, and so the gap, were made self-consistent with spin–orbit coupling, with no atom moved.", "The crystal has an inversion, which with time reversal keeps every level twofold, so no band's spins are split.", "Coordinates of k are in the reciprocal axes of the conventional cell.", "The remaining notes are on the crystal's structure and ground state.", "r²SCAN+rVV10 puts Cu's and Ag's filled d levels too high, so such a compound's gap is typically 1 to 2 eV too narrow, and can close."], "values": {"r²SCAN_gap_without_the_coupling_eV": 3.57, "r²SCAN_gap_with_the_coupling_eV": 3.54, "valence_top_at": "zone-boundary point k = (0, 0, 0.5)", "conduction_bottom_at": "Γ", "valence_spin_splitting_meV": 0, "valence_spin_splitting_coefficient_α_eV_Å": 0, "conduction_spin_splitting_meV": 0, "conduction_spin_splitting_coefficient_α_eV_Å": 0}, "structure": {"cell": {"a": 7.987, "b": 13.824, "c": 8.039, "beta": 109.45}, "sites": [["Rb", "2a", 0, 0, 0], ["Rb", "4g", 0, 0.3277, 0], ["K", "4h", 0, 0.165, 0.5], ["Ag", "2d", 0, 0.5, 0.5], ["Br", "4i", 0.2659, 0, 0.7268], ["Br", "8j", 0.2286, 0.3446, 0.7216]], "relaxed_in": "r²SCAN+rVV10", "starting_structure": "a calculated one from the Alexandria database"}, "ground_state": {"method": "r²SCAN+rVV10", "program": "dft", "energy_above_hull_meV_per_atom": 42, "magnetic_order": "none"}, "notes_on_the_results": {"notes": ["Without the coupling, neither edge is a threefold level that lies clear of the other bands, so no split-off energy is given."]}, "run_times": {"this_property": ["r²SCAN single point, 2 runs (12 atoms): 10 s (3×3×3 k-mesh) and 24 s (96 k-points) on 4 vCPUs (Intel Xeon).", "r²SCAN single point with band energies, 2 runs (12 atoms, 3×3×3 k-mesh): 9 s (bands at 41 k-points) and 14 s (bands at 81 k-points) on 16 vCPUs (Intel Xeon).", "r²SCAN+SOC single point with band energies (12 atoms, 3×3×3 k-mesh, with a search for the band edges over many further k-points): 6 s on 16 vCPUs (AMD EPYC).", "Together these used 10 vCPU-minutes."]}}